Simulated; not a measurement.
{"formula": "Nb6FeAs2", "space_group": "P-62m", "property": "magnetic moments under pressure", "method": {"name": "r²SCAN, from cells of slightly less and more volume with the shape and atoms relaxed, at 0 K", "program": "dft", "known_error": "In our tests of r²SCAN on three strongly magnetic metals, the net moment's fall with pressure was within 12% of the measured one in two of them, but three times too small in YFe₂, and in 29 crystals whose d ln m/d ln V was 1 or more, another meta-GGA found no magnetic order in half, and typically differed by a factor of two in the rest."}, "notes": ["The remaining notes are on the crystal's structure and ground state.", "r²SCAN puts the magnetic metals Cr, Fe and Co too low in energy beside many of their compounds, so one that has been made can seem unstable, most of all where that element is among its competing phases.", "r²SCAN can give a metal moments that are too large, or that the real one lacks, and can choose the wrong order."], "values": {"log_moment_slope_with_log_volume": 9.19, "hydrostatic_bulk_modulus_GPa": 189}, "structure": {"cell": {"a": 7.075, "c": 3.44}, "sites": [["Nb", "3f", 0.413, 0, 0], ["Nb", "3g", 0.7512, 0, 0.5], ["Fe", "1a", 0, 0, 0], ["As", "2d", "1/3", "2/3", 0.5]], "relaxed_in": "r²SCAN", "starting_structure": "a calculated one from the Alexandria database"}, "ground_state": {"method": "r²SCAN", "program": "dft", "energy_above_hull_meV_per_atom": 65, "magnetic_order": "antiferromagnetic"}, "notes_on_the_results": {"notes": ["With 2% less and more volume (steps of 0.02 in ln V), and the shape and atoms relaxed, in the same magnetic order, the pressure changes by +3.95 and −3.60 GPa, which is a bulk modulus of 189 GPa. Each 1% of volume changes a by 0.30% and c by 0.41%.", "The integral of the spin density's size, which is 0.17 μB per atom, changes by −18.97% when squeezed and by +17.78% when stretched, so d ln m/d ln V is 9.19."]}, "run_times": {"this_property": ["r²SCAN relaxation in a fixed cell, 5 runs (18 atoms, 7×7×7 k-mesh, spin-polarised): from 37 s (1 step) to 91 s (2 steps) on 16 vCPUs, summing to 5.6 min."]}}